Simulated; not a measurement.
{"formula": "BaNiAs2", "space_group": "Cmcm", "property": "Bader charges", "method": {"name": "r²SCAN, with Bader's analysis of the density", "program": "our DFT code", "known_error": "In our tests on over 100 crystals, our DFT code's and VASP's mean charges of an element differed by 0.01 e in the median, and by about 0.3 e at most, in perchlorates, where our DFT code's match a calculation with all the electrons."}, "notes": ["Sites are numbered by element in the order of the structure's list, and are given only where an element's atoms differ by 0.05 e or more.", "A Bader charge is not an oxidation state: in a salt it's usually smaller, and in an alloy it also counts how the atoms share the space.", "Our own script averages the atoms' charges, and gives any maximum of the density on a bond between two like atoms of a non-metal or metalloid to those atoms.", "Electrons between the atoms, as in an electride, count as an atom's unless the density has a maximum there."], "values": {"mean_charges_e": {"Ba": 1.27, "Ni": 0.0, "As": -0.64}, "charges_of_unlike_sites_e": {"As1": -0.74, "As2": -0.54}, "mean_basin_volumes_Å3": {"Ba": 24.6, "Ni": 14.0, "As": 24.0}}, "structure": {"cell": {"a": 4.643, "b": 16.74, "c": 4.454}, "sites": [["Ba", "4c", 0, 0.1047, 0.25], ["Ni", "4c", 0, 0.309, 0.25], ["As", "4c", 0, 0.4546, 0.25], ["As", "4c", 0, 0.7493, 0.25]], "relaxed_in": "r²SCAN", "starting_structure": "a calculated one, made by putting other elements into a structure from the Materials Project or the Crystallography Open Database and relaxing it with the learned potential PET-OMat"}, "ground_state": {"method": "r²SCAN", "program": "our DFT code", "energy_above_hull_meV_per_atom": 33, "magnetic_order": "none"}, "run_times": {"this_property": ["Our DFT code, r²SCAN single point with Bader charges (8 atoms, 512 k-points): 45 s on 4 vCPUs (AMD EPYC)."]}}